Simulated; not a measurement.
{"formula": "Sr2Ir4SnAs3", "space_group": "P-4m2", "property": "Mössbauer parameters", "of": {"nucleus": "193Ir"}, "method": {"name": "r²SCAN", "program": "dft", "known_error": "These runs use's own PAW data, which differ from the ground state's."}, "notes": ["Spin–orbit coupling is left out, which can move the gradients at and beside Ir and Sn. In our tests it moved some heavy elements' by next to nothing, and Bi's in Bi₂Se₃ by over half."], "caution": "Some of these results are doubtful; see the notes after them.", "values": {"sites": {"Ir1": {"isomer_shift_mm_per_s": -1.16, "quadrupole_splitting_mm_per_s": -0.9, "Vzz_1e21_V_per_m2": -5.87, "asymmetry": 0, "Vzz_axis": "along c"}, "Ir2": {"isomer_shift_mm_per_s": -1.15, "quadrupole_splitting_mm_per_s": -0.52, "Vzz_1e21_V_per_m2": -3.38, "asymmetry": 0, "Vzz_axis": "along c"}, "Ir3": {"isomer_shift_mm_per_s": 0.16, "quadrupole_splitting_mm_per_s": 2.08, "Vzz_1e21_V_per_m2": 12.3, "asymmetry": 0.8, "Vzz_axis": "at right angles to c"}}, "mean_isomer_shift_mm_per_s": -0.5}, "structure": {"cell": {"a": 4.296, "c": 10.524}, "sites": [["Sr", "2g", 0, 0.5, 0.2461], ["Ir", "1a", 0, 0, 0], ["Ir", "1b", 0.5, 0.5, 0], ["Ir", "2g", 0, 0.5, 0.6368], ["Sn", "1c", 0.5, 0.5, 0.5], ["As", "1d", 0, 0, 0.5], ["As", "2g", 0, 0.5, 0.8691]], "relaxed_in": "r²SCAN", "starting_structure": "a calculated one from the Alexandria database"}, "ground_state": {"method": "r²SCAN", "program": "dft", "energy_above_hull_meV_per_atom": 98, "magnetic_order": "none"}, "notes_on_the_results": {"notes": ["The parameters are for atoms at rest. Velocities are for the γ ray of 73 keV. The splitting has the sign of eQVzz, for the ground level's tabulated quadrupole moment Q of +751 mb (Stone, IAEA, INDC(NDS)-0833, 2021). A site's number counts its element's sites in the structure's order.", "At Ir2, a coarser mesh of k-points changes the quadrupole splitting by 0.04 mm/s.", "By Löwdin's projections in the DFT code, Ir1's d orbitals hold 8.11 electrons, and dxy + dx²−y² − (dxz + dyz)/2 − dz² is −0.26, with z along the axis of Vzz; Ir2's d orbitals hold 8.10 electrons, and dxy + dx²−y² − (dxz + dyz)/2 − dz² is −0.20, with z along the axis of Vzz; Ir3's d orbitals hold 8.22 electrons, and dxy + dx²−y² − (dxz + dyz)/2 − dz² is +0.03, with z along the axis of Vzz. These counts move charge from anions to cations, so they compare only between sites with like neighbours, and to about 0.03 electron. A positive imbalance makes Vzz more positive, but uneven p orbitals, which aren't counted, often outweigh it.", "The isomer shift is against Ir metal, from the density at the nucleus by a straight line that is fitted to the measured shifts of 7 sites. So few sites make the known error itself unsure, and five of them are complex ions, which we calculated in salts of our own choice."]}, "run_times": {"this_property": ["r²SCAN single point with electric field gradients (10 atoms, 2,000 k-points): 3.8 min on 4 vCPUs (Intel Xeon).", "r²SCAN single point with electric field gradients on a coarser k-mesh as a check (10 atoms, 968 k-points): 94 s on 4 vCPUs (Intel Xeon).", "r²SCAN single point (10 atoms, 432 k-points): 67 s on 4 vCPUs (Intel Xeon).", "Together these used 26 vCPU-minutes."]}}